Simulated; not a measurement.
{"formula": "NbNi9As2", "space_group": "P4/mmm", "property": "optical response and colour of a metal", "method": {"name": "r²SCAN", "program": "dft", "known_error": "In our tests on 21 metals, its reflectance near 633 nm missed the measured one by 4 percentage points in the median, but by 19 to 28 in copper, TiN and AuAl₂, and in an earlier test by 38 in VN."}, "notes": ["The spectrum is that of independent particles, without local fields or spin–orbit coupling. The free electrons' damping isn't calculated, but taken as 0.1 eV. The transitions between bands are smeared by 0.1 eV, and their lifetimes, which would smooth peaks and dips, are left out.", "A reflectance is a flat surface's at normal incidence, and the colour is that of its mirror reflection in daylight. They and ε are means over polarisations. The film is free-standing and has that mean ε, and the sunlight is AM1.5G. The sphere is far smaller than the wavelength, and a value for a range is a mean over photon energy.", "These are the figures of the magnetic order that is given, and can change much with that order. The plasma energy and colour can be far off if the moments are false.", "The lowest plasmon is taken as the first energy at which ε₁ rises through zero with an ε₂ under 2, or under 5 if that zero is sharp. The strongest peak of energy loss can lie far higher. Over 8 eV ε₁ often grazes zero, so the plasmon can be many eV wide, and another zero could have counted. Its energy hasn't been tested against measurement."], "caution": "The crystal's structure or ground state is in some doubt; see the notes after the results.", "structure": {"cell": {"a": 3.578, "c": 10.825}, "sites": [["Nb", "1a", 0, 0, 0], ["Ni", "1c", 0.5, 0.5, 0], ["Ni", "2e", 0, 0.5, 0.5], ["Ni", "2h", 0.5, 0.5, 0.3347], ["Ni", "4i", 0, 0.5, 0.1681], ["As", "2g", 0, 0, 0.3377]], "relaxed_in": "r²SCAN", "starting_structure": "a calculated one from the Alexandria database"}, "values": {"unscreened_plasma_energy_of_free_electrons_eV": 2.59, "least_unscreened_plasma_energy_over_polarisations_eV": 2.08, "polarisation_of_plasmon_and_onset": "across c", "lowest_plasmon_eV": 17.81, "interband_onset_eV": null, "reflectance_percent": {"450 nm": 57, "550 nm": 58, "633 nm": 60, "650 nm": 61}, "permittivity_at_633_nm": {"ε1": -2.8, "ε2": 26}, "interband_ε2": {"0.5 eV": 56, "0.75 eV": 43, "1 eV": 41, "1.25 eV": 53, "1.5 eV": 50, "2 eV": 26, "3 eV": 17, "5 eV": 9.6}, "plasmonic_quality_−ε1/ε2_at_633_nm": 0.11, "colour_CIELAB": {"L*": 81, "a*": 1, "b*": 2, "C*": 2}, "sunlight_absorbed_by_an_opaque_piece_percent": 38, "daylight_through_a_10_nm_film_percent": 18, "width_of_hyperbolic_range_eV": 0.0, "absorption_of_a_small_sphere_in_water_um2_per_um3": {"400 to 700 nm": 12, "700 to 1350 nm": 2.9}, "mean_interband_ε2_from_800_to_2500_nm": 48}, "ground_state": {"method": "r²SCAN", "program": "dft", "energy_above_hull_meV_per_atom": 65, "magnetic_order": "ferromagnetic", "kind_of_order_is_decided_in_this_method": false}, "notes_on_the_results": {"notes": ["The free electrons' plasma energy is 2.59 eV (2.8 across c and 2.1 along c). The plasmon is given for light polarised across c, where the crystal conducts best. That polarisation's ε₁ first rises through zero at 0.54 eV, but with an ε₂ of 57 that is too damped to count as a plasmon. The lowest zero that is sharp, or has little loss, is the plasmon at 17.81 eV.", "Up to 8 eV, the mean ε₂ of the transitions between bands has a local peak of 59 at 1.4 eV. For light polarised across c, the ε₂ of the transitions between bands is already over 1 at 0.3 eV, the lowest energy that is looked at, so no onset is given. A clear window, in which it stays under 1 just above the plasmon, is looked for only where the plasmon lies under 5 eV.", "At 633 nm, depending on the polarisation, it reflects 61% across c and 58% along c, a contrast of 2 points by the unrounded values.", "The absorption of a small sphere of it in water has no strong, clear peak between 0.5 and 5 eV, but rises to 54 μm² per μm³ by 5 eV. The sphere's plasmon needs ε₁ near −3.5 and a small ε₂.", "From 0.31 eV to 0.54 eV, ε₁ is negative for one polarisation and positive for another, and that is the widest of several such stretches. But to count as hyperbolic it has to be larger in size than ε₂ in both, and no such range is 0.05 eV wide. Within that stretch it comes nearest at 0.41 eV, where ε is −17 + 84i across c and 14 + 71i along c.", "The remaining notes are on the crystal's structure and ground state.", "The magnetic order is undecided, since the lowest states are too close to rank with confidence. DFT often gives a metal weak moments that the real one lacks, so this one's may not be real."]}, "run_times": {"this_property": ["r²SCAN single point with independent-particle optics (12 atoms, 784 k-points, 196-point k-mesh for the optics, 202 bands, k·p interpolation between the k-points, spin-polarised): 75 s on 16 vCPUs (Intel Xeon)."]}}